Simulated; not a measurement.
{"formula": "Ca4Ta6O19", "space_group": "I23", "property": "Seebeck coefficient against doping and temperature", "of": {"carriers": "holes"}, "method": {"name": "Boltzmann equation at a constant relaxation time, on HSE06's bands with spin–orbit coupling, as our own script fitted them to its levels and r²SCAN's", "program": "The DFT code and BoltzTraP2 26.3.1", "known_error": "In our only tests with gaps over 1 eV in r²SCAN, on three oxides and TiCoSb, whose gaps reach 2.2 eV, it fell short of all 14 measured coefficients, typically by a third."}, "notes": ["BoltzTraP2 interpolated the bands from 33 k-points that symmetry leaves distinct, and misses further points near the edges by about 3 meV.", "Each mass is that of one parabolic band with as many holes and the same conductivity or Seebeck coefficient.", "While one sign of carrier conducts, the coefficient depends on how the relaxation time changes with energy, and not on its length. The second set of values has scattering in proportion to the density of states, which in doped crystals missed measurements by more, nearly always falling short, and sometimes had the wrong sign.", "Doping only moves the Fermi level in the static crystal's bands, which is crude at 10²¹ per cm³. Phonon drag and polarons are left out, and whether the crystal can be so doped or so heated isn't calculated.", "The remaining notes are on the crystal's structure and ground state.", "In a wide-gap oxide of Ti, V, Nb, Ta, Mo or W, the gap in r²SCAN is typically 0 to 15% below the measured edge of absorption, by our tests."], "caution": "Some of these results are doubtful; see the notes after them.", "values": {"net_doping_per_cm3": [1e+18, 1e+19, 1e+20, 1e+21], "seebeck_coefficient_microvolt_per_K": {"300 K": [713, 515, 323, 146], "600 K": [798, 600, 402, 207], "900 K": [836, 638, 440, 242]}, "seebeck_coefficient_with_scattering_by_density_of_states_microvolt_per_K": {"300 K": [567, 370, 181, 40], "600 K": [708, 510, 314, 131], "900 K": [776, 577, 380, 188]}, "conductivity_over_relaxation_time_1e18_per_ohm_m_s": {"300 K": [0.0083, 0.083, 0.8, 6.3], "600 K": [0.0043, 0.043, 0.42, 3.8], "900 K": [0.0029, 0.029, 0.29, 2.7]}, "fermi_level_below_the_valence_band_top_eV": {"300 K": [-0.14, -0.08, -0.02, 0.05], "600 K": [-0.37, -0.25, -0.13, 0.0], "900 K": [-0.61, -0.43, -0.25, -0.07]}, "conductivity_mass_in_electron_masses": {"300 K": [3.4, 3.4, 3.5, 4.5], "600 K": [6.6, 6.6, 6.7, 7.5], "900 K": [9.8, 9.8, 9.8, 11]}, "seebeck_mass_in_electron_masses": {"300 K": [5.5, 5.5, 5.7, 5.8], "600 K": [5.3, 5.3, 5.3, 5.1], "900 K": [4.7, 4.7, 4.7, 4.6]}, "highest_power_factor_over_relaxation_time_1e10_W_per_m_K2_s": {"300 K": 14, "600 K": 16, "900 K": 16}, "doping_at_that_power_factor_per_cm3": {"300 K": 7e+20, "600 K": 1e+21, "900 K": 1e+21}, "seebeck_coefficient_at_that_power_factor_microvolt_per_K": {"300 K": 177, "600 K": 207, "900 K": 242}, "gap_of_these_bands_eV": 4.34}, "structure": {"cell": {"a": 9.258}, "sites": [["Ca", "8c", 0.1408, 0.1408, 0.1408], ["Ta", "12e", 0.167, 0.5, 0], ["O", "2a", 0, 0, 0], ["O", "12d", 0.3621, 0, 0], ["O", "24f", 0.0239, 0.2866, 0.3278]], "relaxed_in": "r²SCAN", "starting_structure": "a calculated one from the Alexandria database"}, "ground_state": {"method": "r²SCAN", "program": "dft", "energy_above_hull_meV_per_atom": 117, "magnetic_order": "none"}, "notes_on_the_results": {"notes": ["The bands are r²SCAN's, corrected by a fit to HSE06's own levels at 33 k-points. Near the edges the fit misses a point that is left out of it by about 3 meV, on average.", "The bands have a gap of 4.34 eV, against a gap of 3.31 eV in r²SCAN with spin–orbit coupling.", "Within 0.3 eV of their top, the valence bands have maxima at Γ (one valley), at N (6 valleys, 0.05 eV lower), at a point near k = (0.3, 0.07, 0) (one valley, 0.14 eV lower), at H (one valley, 0.16 eV lower) and further off at other points. Here k is in the reciprocal axes of the conventional cell. Valleys with a barrier of under 15 meV between them count as one.", "The highest power factor is sought among the dopings of 10¹⁷ to 10²¹ per cm³ that give the coefficient the carriers' own sign, and leave the Fermi level within 0.5 eV of the gap. At 600 and 900 K it is still rising at one of those limits."]}, "run_times": {"this_property": ["r²SCAN+SOC single point with band energies, 4 runs (29 atoms, 3×3×3 k-mesh): from 8 s (bands at 2 k-points) to 46 s (bands at 44 k-points) on 16 vCPUs, summing to 88 s.", "Gaussian-process model of a hybrid's correction to the bands, 3 runs: 1 to 2 s each on 4 vCPUs, summing to 4 s.", "HSE06+SOC single point with band energies, 4 runs (29 atoms, 2×2×2 k-mesh, light settings): from 61 s (bands at 6 k-points) to 4.1 min (bands at 9 k-points) on 32 vCPUs, summing to 9.4 min.", "BoltzTraP2, band interpolation and Boltzmann transport (29 atoms, 42 bands, 33 irreducible k-points): 7 s on 4 vCPUs (Intel Xeon).", "BoltzTraP2, band interpolation and search for valleys (29 atoms, 42 bands, 33 irreducible k-points): 2 s on 4 vCPUs (Intel Xeon).", "Together these used 5.4 vCPU-hours."]}}